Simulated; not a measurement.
{"formula": "TbPO4", "space_group": "I4_1/amd", "property": "the optical frequencies, with the atoms that move in each", "method": {"name": "lattice dynamics at Γ, starting from the crystal as relaxed in AM05", "program": "VASP 6.6.1", "run_in": "AM05", "as_run": ["VASP calculated the vibrations at Γ from displacements in AM05, for the relaxed crystal."], "in_general": "The harmonic frequencies at the zone centre of the primitive cell are calculated in the ground state's own method and magnetic order, for a metal or an insulator. They leave out the longitudinal shift, anharmonicity and the rest of the zone, so they can't show that a crystal is stable. Against 15 or more crystals' measurements, r²SCAN's and HSE06's highest frequency was typically 2 or 3% off, more if soft. Our DFT code gives the force constants, or VASP the forces on displaced atoms, from which our own scripts take them. The scripts impose the crystal's symmetry and the acoustic sum rule, and find the modes.", "caveats": ["Our PAW files hold the 4f electrons of Tb in the core, as those of a trivalent ion, so its 4f moments and levels are left out unless a method treats that shell by name."]}, "notes": ["VASP calculated the vibrations at Γ from displacements in AM05, for the relaxed crystal."], "structure": {"origin_choice": 2, "cell": {"a": 6.936, "c": 6.019}, "sites": [["Tb", "4a", 0, 0.75, 0.125], ["P", "4b", 0, 0.25, 0.375], ["O", "16h", 0, 0.0756, 0.2146]], "relaxed_in": "AM05", "starting_structure": "a measured one from the Crystallography Open Database"}, "values": {"lowest_optical_vibration_at_Γ_in_cm⁻¹": 116, "highest_vibration_at_Γ_without_the_longitudinal_shift_in_cm⁻¹": 1037}, "notes_on_the_results": {"notes": ["Optical vibrations at Γ in cm⁻¹, each with the element that has the largest share of its kinetic energy: 116 (100% O), 129 (×2, 72% Tb), 140 (93% Tb), 181 (×2, 69% O), 191 (×2, 48% O), 220 (100% O), 266 (54% O), 283 (×2, 76% O), 293 (66% O), 315 (100% O), 322 (×2, 95% O), 396 (100% O), 470 (100% O), 497 (×2, 72% O), 537 (100% O), 552 (×2, 79% O), 604 (66% O), 624 (70% O), 955 (100% O), 969 (100% O), 970 (×2, 59% O), 995 (×2, 59% O), 1036 (55% O), 1037 (60% O). In a polar crystal these are the transverse frequencies.", "Each element's frequency in cm⁻¹, if one of its atoms moved in every primitive cell, all in step, with the other atoms held, as a root mean square over sites and directions: Tb 152, P 719 and O 578. The root mean square of all the frequencies at Γ, with the three acoustic ones as zero, is 559 cm⁻¹."]}, "run_times": {"this_calculation": ["VASP, AM05 forces in one displaced cell for Γ phonons, 8 runs (12 atoms, 4×4×4 k-mesh): 39 to 57 s each on 16 vCPUs, summing to 6.7 min."]}}